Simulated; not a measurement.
{"material": "amorphous Hf₈₅Si₁₀Ta₅ oxide", "family": "amorphous high-κ oxides", "design": {"base": "Hf", "second": "Ta", "second_percent": 5, "third": "Si", "third_percent": 10, "fourth": null, "fourth_percent": 0, "nitrogen": 0}, "nominal_atomic_percent": {"Hf": 28.1, "O": 66.94, "Si": 3.31, "Ta": 1.65}, "method": "One cell of this glass, which learned potentials quenched from the melt and DFT then relaxed. One cell's values scatter about the glass's. Springs kept the hot anions from pairing. So fast a quench leaves more disorder than a real glass has, and the composition may really crystallise or unmix. VASP then calculated the cells in r²SCAN+rVV10 at one k-point, without spin. A cell counts as relaxed if no force is over 0.15 eV/Å. A learned potential proposes how the ions follow a strain or a field, and directions in which it slides are pinned. That can leave one cell's modulus a fifth too high. The moduli are Voigt's averages, an upper bound. Neighbours are counted within 1.32 times the cation's usual distance to its three nearest anions, and their means are over the cations. The mean bond length averages each kind of bond's median. The formation energy is from the elements' crystals and molecules, whose runs had their own cutoff and k-meshes, with no correction. The electrons' responses are plain r²SCAN's. The spectrum is of independent electrons on a finer mesh, with the empty bands raised by HSE06's shift. Tauc's line is fitted where α is 30,000 to 200,000 per cm, and no gap is given where it ends well below the cells' lowest transitions. The index is at 633 nm, from ε∞ in a finite field, with that spectrum's dispersion.", "check_against_measurements": {"summary": "Against measurements on dense films and bulk glasses of oxides and oxynitrides, this method's mean error, and its root-mean-square error in a change, were: density 1% low and 5% (45 cases); Young's modulus 18% low and 21% (29 cases); index 1% high and 3% (34 cases); dielectric constant κ 3% low and 37% (76 cases); Tauc gap 13% low and 23% (31 cases, and 1 with no value). Over amorphous materials of all sorts, they were 1% high and 2% for 50 bond lengths, and 1% high and 13% for 53 coordination numbers. No formation energy or thermal conductivity was compared.", "properties": {"density": {"bar": "met", "least_change_taken_as_resolved": "12%"}, "Young's modulus": {"bar": "missed, with an error in a change of 21% (23% among films), against a bar of 11% and 64% for predicting no change", "least_change_taken_as_resolved": "26%"}, "refractive index": {"bar": "missed, with an error in a change of 4.1% among films, against a bar of 3.5% and 19% for predicting no change", "least_change_taken_as_resolved": "7%"}, "dielectric constant κ": {"bar": "missed, with an error in a change of 37% (45% among films), against a bar of 15% and 90% for predicting no change", "least_change_taken_as_resolved": "57%"}, "Tauc gap": {"bar": "missed, with an error in a change of 23%, against a bar of 9% and 39% for predicting no change", "least_change_taken_as_resolved": "26%"}, "mean bond length": {"bar": "missed, with an error in a change of 2.7% among films, against a bar of 2% and 22% for predicting no change", "least_change_taken_as_resolved": "4%"}, "mean coordination number": {"bar": "missed, with an error in a change of 13% (15% among films), against a bar of 10% and 69% for predicting no change", "least_change_taken_as_resolved": "17%"}}}, "atoms_in_the_cell": {"Hf": 27, "O": 67, "Si": 4, "Ta": 2}, "density_g_per_cm3": 8.562, "youngs_modulus_gpa": 164.195, "mean_coordination": 6.061, "mean_bond_length_angstrom": 2.057, "formation_energy_ev_per_atom": -3.584, "bulk_modulus_gpa": 143.344, "shear_modulus_gpa": 62.713, "failures": [], "structure_from_the_learned_potential": {"cubic_cell_side_angstrom": 10.855, "positions_angstrom": {"Hf": [[7.109, 1.779, 2.762], [5.34, 0.846, 8.659], [4.919, 4.18, 2.668], [9.211, 7.008, 8.05], [7.736, 6.446, 2.353], [3.866, 0.453, 4.562], [1.296, 3.83, 1.022], [1.52, 3.771, 4.68], [3.741, 4.015, 9.002], [4.535, 8.676, 7.221], [0.93, 9.213, 5.691], [1.487, 6.221, 9.436], [8.741, 1.502, 10.152], [7.123, 3.952, 8.496], [6.82, 6.451, 5.57], [8.373, 3.756, 5.25], [0.39, 7.146, 2.171], [9.471, 0.139, 4.086], [2.034, 10.053, 9.42], [3.659, 8.686, 1.541], [6.334, 9.584, 3.961], [3.674, 1.525, 0.97], [4.807, 3.338, 5.891], [6.973, 9.934, 0.748], [1.062, 10.728, 1.941], [10.527, 6.24, 5.189], [5.882, 6.701, 10.259]], "O": [[9.671, 6.719, 3.432], [8.122, 3.539, 10.291], [1.68, 1.76, 1.151], [7.84, 10.043, 5.341], [6.031, 5.511, 1.736], [1.981, 4.139, 9.999], [10.349, 7.91, 6.335], [5.384, 7.709, 8.68], [7.209, 1.593, 8.948], [7.511, 1.121, 0.883], [9.954, 7.998, 9.64], [5.421, 9.558, 2.106], [8.733, 10.166, 10.544], [7.694, 5.944, 8.89], [5.731, 10.526, 10.27], [0.627, 9.832, 7.845], [1.661, 8.66, 1.83], [0.99, 5.99, 0.636], [4.364, 1.322, 6.506], [3.891, 4.916, 4.419], [3.034, 3.494, 7.06], [10.275, 0.034, 6.012], [3.169, 5.819, 8.486], [9.013, 5.585, 1.038], [6.005, 3.2, 4.216], [1.124, 4.581, 2.897], [7.406, 7.956, 6.84], [7.5, 5.272, 4.064], [4.253, 7.309, 0.371], [4.118, 1.992, 9.954], [9.909, 8.434, 1.385], [0.827, 2.36, 5.97], [0.386, 10.185, 10.821], [2.246, 10.842, 5.789], [5.741, 0.695, 3.939], [4.818, 6.98, 5.869], [0.36, 9.896, 3.857], [1.89, 1.211, 8.555], [2.983, 0.13, 2.798], [8.048, 3.452, 2.126], [3.343, 3.674, 1.513], [10.234, 3.158, 0.572], [8.805, 9.797, 7.843], [1.651, 5.505, 5.617], [5.456, 4.781, 9.771], [3.67, 7.489, 3.284], [3.168, 2.443, 4.594], [6.903, 7.672, 3.855], [7.134, 7.815, 0.715], [8.747, 5.871, 6.213], [5.321, 2.297, 1.896], [6.166, 10.154, 7.422], [8.471, 1.897, 4.39], [4.755, 9.552, 5.228], [10.303, 0.885, 2.455], [7.866, 10.449, 2.825], [5.371, 2.979, 7.929], [1.207, 7.446, 4.222], [9.996, 1.086, 8.654], [6.274, 4.707, 6.439], [3.061, 10.413, 0.353], [3.75, 10.166, 8.32], [2.01, 8.129, 9.551], [10.819, 5.899, 8.213], [2.647, 8.143, 6.27], [8.374, 3.287, 7.132], [10.281, 4.208, 4.877]], "Si": [[9.968, 9.121, 10.772], [7.56, 9.569, 6.863], [8.859, 4.0, 0.845], [10.14, 10.734, 7.628]], "Ta": [[3.12, 6.757, 4.891], [2.286, 1.652, 6.852]]}}, "structure_relaxed_by_dft": {"cubic_cell_side_angstrom": 10.727, "positions_angstrom": {"Hf": [[7.034, 1.807, 2.738], [5.234, 0.931, 8.473], [5.094, 4.367, 2.569], [8.999, 7.092, 7.814], [7.828, 6.549, 2.336], [3.779, 0.319, 4.653], [1.557, 3.851, 0.882], [0.945, 3.165, 4.148], [3.71, 4.051, 8.854], [3.848, 7.917, 7.817], [0.864, 9.023, 5.483], [1.279, 6.233, 9.177], [8.724, 1.616, 10.036], [7.061, 3.926, 8.403], [6.522, 6.453, 5.462], [8.001, 3.783, 5.181], [0.339, 6.802, 2.153], [9.384, 0.23, 4.156], [2.001, 10.056, 9.324], [3.581, 8.439, 1.657], [6.267, 9.549, 3.913], [4.0, 1.307, 0.797], [4.679, 3.324, 5.754], [6.899, 9.896, 0.737], [1.216, 10.59, 2.016], [10.463, 5.991, 5.288], [5.982, 6.595, 10.268]], "O": [[9.536, 6.562, 3.529], [8.209, 3.662, 10.169], [2.065, 1.803, 1.327], [7.75, 10.025, 5.305], [6.234, 5.545, 1.443], [1.837, 4.182, 9.613], [10.085, 7.882, 6.076], [5.517, 7.794, 8.781], [7.056, 1.797, 9.016], [7.597, 1.137, 0.876], [10.1, 7.748, 9.52], [5.39, 9.378, 2.036], [8.612, 9.907, 10.345], [7.67, 5.955, 8.803], [5.436, 0.1, 10.443], [0.642, 9.604, 7.794], [1.571, 8.385, 1.758], [1.061, 5.946, 0.44], [4.23, 1.303, 6.458], [4.159, 4.873, 4.394], [2.974, 3.513, 7.024], [10.147, 10.699, 5.973], [3.165, 5.971, 8.327], [9.229, 5.54, 1.147], [6.025, 3.059, 4.228], [0.904, 4.603, 2.645], [7.202, 7.898, 6.723], [7.063, 5.268, 3.865], [4.25, 7.204, 0.363], [3.923, 2.149, 9.795], [9.678, 8.136, 1.393], [0.595, 2.421, 6.019], [0.342, 10.033, 0.094], [2.061, 0.002, 5.76], [5.484, 0.706, 3.632], [4.572, 6.817, 6.071], [0.149, 9.674, 3.615], [1.799, 1.206, 8.472], [2.909, 10.325, 2.998], [8.052, 3.452, 2.124], [3.442, 4.248, 1.462], [10.239, 2.977, 0.572], [8.765, 9.411, 7.757], [1.651, 5.054, 5.218], [5.432, 4.76, 9.583], [3.666, 7.205, 3.281], [2.913, 2.368, 4.595], [6.869, 7.677, 3.797], [7.169, 7.832, 0.717], [8.487, 5.818, 6.059], [5.34, 2.502, 1.745], [6.337, 10.387, 7.486], [8.338, 1.913, 4.331], [4.778, 9.418, 5.189], [0.186, 1.424, 3.239], [7.854, 10.424, 2.769], [5.286, 2.971, 7.786], [1.166, 7.242, 4.176], [9.813, 0.994, 8.508], [6.205, 4.643, 6.349], [2.932, 10.232, 0.471], [3.744, 9.987, 8.326], [2.205, 8.06, 9.165], [10.689, 5.934, 7.66], [2.391, 7.872, 6.203], [8.267, 3.212, 7.022], [9.925, 4.104, 4.659]], "Si": [[9.851, 8.881, 10.687], [7.423, 9.493, 6.805], [8.955, 3.975, 0.89], [10.03, 10.464, 7.577]], "Ta": [[2.983, 6.47, 4.866], [2.127, 1.749, 6.745]]}}, "run_times": ["melt and quench on the learned potential PET-MAD-S 1.6 (with VASP's single points, to correct its pressure), 6 runs (99 to 100 atoms): 6,489 to 6,688 s each on 4 vCPUs (AMD EPYC).", "r²SCAN+rVV10 relaxation in VASP, 6 runs (99 to 100 atoms): 471 to 2,889 s each on 16 vCPUs (AMD EPYC).", "r²SCAN response to a field in VASP, 4 runs (99 to 100 atoms): 1,111 to 1,826 s each on 16 vCPUs (AMD EPYC, Intel Xeon).", "r²SCAN+rVV10 force constants in VASP, 4 runs (99 to 100 atoms): 409 to 1,007 s each on 16 vCPUs (AMD EPYC).", "r²SCAN+rVV10 elastic constants in VASP, 6 runs (99 to 100 atoms): 757 to 1,547 s each on 16 vCPUs (AMD EPYC, Intel Xeon).", "HSE06 levels in VASP, 4 runs (99 to 100 atoms): 215 to 347 s each on 16 vCPUs (AMD EPYC).", "r²SCAN optical spectrum in VASP, 4 runs (99 to 100 atoms): 561 to 841 s each on 16 vCPUs (AMD EPYC)."]}